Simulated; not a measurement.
{"formula": "Ca2PbOsO6", "space_group": "R3", "property": "orbital make-up of the electronic states", "method": {"name": "r²SCAN, with Löwdin's projections of the states", "program": "our DFT code", "known_error": "In our tests on 61 crystals, our DFT code and VASP agreed within 0.05 eV on a centre and 1 point on a share nine times in ten, but another choice of orbitals often changes a share by 10 to 60% of itself, and typically moves a centre by 0.1 eV, or by 0.3 for an early metal's d and 0.7 for a metal's p."}, "notes": ["Our DFT code projects the states on free atoms' orbitals, made orthogonal by Löwdin's method, and our own script averages over energy, so counts and shares are approximate.", "A shell's centre is the mean energy of the middle 80% of its filled states, over all its element's atoms, and its marks are the means around their 10% and 90% points. Its count includes its share of the bonds, so a formally empty shell has one too.", "What a shell has below the lowest energy that is counted, as in the 2s bands of N, O and F, is left out, so its count can be short.", "Energies are from the Fermi level, and states are counted down to −12 eV, or −17 for Pb 6s. A shell may have gaps between its marks, so its centre is a mean and needn't be a level. Weight in a distant band can pull a mark far out, and the centre too.", "Densities of states are of both spins, and are converged to about 5%, except beside narrow peaks and in dips. Those at the Fermi level are averaged over about 0.1 eV, so beside a steep edge they take in its tail.", "The rest of the states lies in shells that aren't named, such as most elements' outer s, or in no orbital, as between the atoms. Most metals' empty p shells aren't projected on, so their neighbours' counts and shares take in part of that weight.", "The empty d shell of Ca is projected on for the shares, and not for the counts.", "The d shell of Ca is wide enough to take in part of the neighbours' states, so its weight at the Fermi level can be too high.", "These states are calculated without spin–orbit coupling, which would split Os 5d and Pb 6p.", "The remaining notes are on the crystal's structure and ground state.", "Without a U, r²SCAN can turn an insulating oxide or halide with moments into a metal.", "The magnetic orders were compared without spin–orbit coupling, which is strong on Os, and can change which is lowest.", "r²SCAN can give a metal moments that are too large, or that the real one lacks, and can choose the wrong order."], "caution": "The crystal's structure or ground state is in some doubt; see the notes after the results.", "values": {"filled_shells": {"Pb 6s": {"electrons_per_atom": 1.7, "centre_eV": -6.79, "lower_mark_eV": -8.7, "upper_mark_eV": -1.3}, "Pb 6p": {"electrons_per_atom": 1.0, "centre_eV": -4.11, "lower_mark_eV": -6.5, "upper_mark_eV": -1.3}, "Os 5d": {"electrons_per_atom": 5.1, "centre_eV": -5.18, "lower_mark_eV": -6.6, "upper_mark_eV": -0.3}, "O 2p": {"electrons_per_atom": 5.0, "centre_eV": -3.66, "lower_mark_eV": -6.3, "upper_mark_eV": -1.8}}, "states_at_the_fermi_level_per_eV_per_atom": 0.38, "mean_states_per_eV_per_atom_in_ranges_from_the_fermi_level": {"−1.5 to 0 eV": 0.24, "−0.3 to 0 eV": 0.39, "0 to 0.3 eV": 0.31, "0 to 1.5 eV": 0.26}, "shares_at_the_fermi_level_percent": {"O 2p": 48, "Os 5d": 44, "Ca 3d": 2, "Pb 6p": 2, "Pb 6s": 2, "the rest": 3}, "states_at_the_fermi_level_per_eV_per_atom_of_its_element": {"Ca 3d": 0.041, "Pb 6s": 0.059, "Pb 6p": 0.06, "Os 5d": 1.64, "O 2p": 0.3}}, "structure": {"cell": {"a": 5.704, "c": 15.342}, "sites": [["Ca", "3a", 0, 0, 0], ["Ca", "3a", 0, 0, 0.4863], ["Pb", "3a", 0, 0, 0.2187], ["Os", "3a", 0, 0, 0.6915], ["O", "9b", 0.0041, 0.7342, 0.6083], ["O", "9b", 0.0138, 0.2924, 0.7537]], "relaxed_in": "r²SCAN", "starting_structure": "a calculated one from the Alexandria database"}, "ground_state": {"method": "r²SCAN", "program": "our DFT code", "energy_above_hull_meV_per_atom": 65, "magnetic_order": "ferromagnetic"}, "notes_on_the_results": {"notes": ["Within 1.5 eV of the Fermi level the density of states, per eV and atom and averaged over about 0.1 eV, is highest (0.52) at +1.30 eV. It stays above half of that from +0.88 to +1.48 eV. Unaveraged, it is under 0.002, as in a gap or a very light band, from about +0.38 to +0.78 eV.", "The remaining notes are on the crystal's structure and ground state.", "The Os ions lie on a symmetry axis and, by a rough count from the net moment, may have their d level partly filled. Uniform strains that split it led to no clearly lower state, but no run started from a Jahn–Teller distortion that alternates from ion to ion. So r²SCAN could have missed a gap that needs such a distortion, or an order of the orbitals or charges."]}, "run_times": {"this_property": ["Our DFT code, r²SCAN single point with density of states, 2 runs (10 atoms, 8×8×8 k-mesh, 14×14×14 k-mesh for the density of states, spin-polarised): 2.2 to 2.4 min each on 16 vCPUs (Intel Xeon).", "Of these, the runs added for the analysis of the shells (methods run: r²SCAN) used 39 vCPU-minutes.", "Of these, the runs added for the analysis of the Fermi level (methods run: r²SCAN) used 35 vCPU-minutes.", "A calculation may also rest on runs that weren't added for it."]}}